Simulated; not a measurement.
{"step": "Ru(CO)* → Ru* + CO*", "covered_by": "CO*, 10 in the cell, or 9.8 a nm²", "face": "Ru(0001)", "about": "Part of a network of reactions for the thermal atomic layer deposition of Ru on itself. The slab was cut from the crystal at rev-vdW-DF2's lattice (a = 2.711, c = 4.276 Å), and is 6.4 Å thick, with its lowest 50% of atoms held. In rev-vdW-DF2's tests of this slab with Cl, CO and an adatom, a finer k-mesh than the energies' moved an energy of adsorption by up to 0.01 eV (0.5%), a wider cell (where the site was the same) by 0.01 eV (0.6%), and more held layers by 0.07 eV (3.3%), where the percentages are of those energies' mean size.", "method": "Plane-wave PAW DFT in our DFT code. rev-vdW-DF2 made the structures and vibrations, from starts that learned potentials proposed, and r²SCAN+rVV10, optB88-vdW and RPBE are single points on those structures. optB88-vdW is close kin to rev-vdW-DF2, so their agreement shows little. RPBE has no dispersion, so it binds large fragments too weakly, to the slab and to each other. A star marks what is adsorbed. Energies are electronic, with no zero-point energy unless they say so. PET-MAD ran with D3 dispersion. The slab is Ru64, with its lowest 32 atoms held, in a cell of 1.02 nm² by 22.5 Å, with a dipole correction. Its k-mesh is 2×2 shifted for structures and 3×3 shifted for energies, which are extrapolated from a Gaussian smearing of 0.2 eV. Each energy had a search for lower electronic states. rev-vdW-DF2's also tested for a magnet, and the other methods have spin only where it found one. In a bond or a structure the slab's atoms are marked (s) and the layer's (l), and z is from the slab's highest atom under the layer alone. Atoms count as bonded within 1.22 times the sum of their covalent radii plus 0.1 Å, and hollows of different stacking aren't told apart. Wavenumbers are with the slab held still, so by the reduced mass the stretch of a bond to one of its atoms is too low, by up to about half where that atom is much the lighter. The layer is held still too, so the stretch of a heavy atom's bond to one of its light atoms can be several times too low. The layer's copies are spectators, and whatever the equation names is added to them. Every structure has that same count, which stay whole on the slab but are arranged anew, and its energy is taken against the layer alone, as its own search arranged it, which needn't be the lowest way. What is added can squeeze the spectators into the rest of a small cell, which can cost more than on a wide face at this coverage. Only a metal atom that is added, bare or in a complex, may bond to spectators, and not if one of its ligands is their like. Any other bond to one counts as another species, and so as another step. Whether such a layer would form, or last at a process's temperature, isn't tested here. Each reactant and product is at its lowest found, in a cell of its own with the whole layer.", "the_layer_alone_in_rev-vdW-DF2": {"copies_by_their_bonds": {"C to 3 Ru": 7, "C to 1 Ru": 3}}, "search": "The learned potential PET-MAD began 18 scans and 40 guesses with the bonds half made, tried tops in 64 further arrangements of the spectators, and refined the lowest. DFT tried 3 of its lowest paths, and a lower one may exist. Moves between sites, of the spectators too, are taken to be faster than the step.", "known_errors": ["Against 15 barriers of small molecules on Ru, Rh, Ir and NiAl, derived from measurements (three are those of functionals that match molecular beams, one of them RPBE), the mean absolute error was 0.41 eV (46% of the mean size) in rev-vdW-DF2, 0.50 (55%) in r²SCAN+rVV10, 0.35 (39%) in optB88-vdW and 0.16 (18%) in RPBE. On average rev-vdW-DF2 put the 7 from the gas 0.56 eV (77%) too low, the 5 splittings on the surface 0.29 eV (31%) too low and the 3 recombinations 0.28 eV (22%) too high. In rev-vdW-DF2, 29 differences between them of over 0.2 eV (0.87 on average) were 58% off, and 86% had the right sign. So rev-vdW-DF2 missed our pass mark (0.2 eV and 25%, with differences under 50% off and 85% right in sign). RPBE met it. Trends between faces are barely tested. No measured case had a halogen, a precursor or a large ligand, or was on Mo or a silicide.", "In all 26 whole reactions that were checked against tabulated enthalpies (of metal halides, carbonyls and RuO₄), all four methods put the way from the gaseous precursor to the film too far uphill, by a mean 1.6 to 1.9 eV a molecule (47% to 57% of the mean size). Their spread doesn't show this error, and how it's shared among the steps is unknown.", "That check is of clean faces. Among spectators only two values were checked, water's binding among O on Ru and CO's barrier to burning among O on Rh (with 0.44 of a layer, against the measured 0.5), and the mean absolute error was 0.18 eV (20% of the mean size) in rev-vdW-DF2, 0.33 (37%) in r²SCAN+rVV10, 0.18 (21%) in optB88-vdW and 0.27 (30%) in RPBE. These are too few for a pass.", "A lower arrangement may exist. A fragment that is no step's reactant has seldom had such a start.", "Of 161 random states and tops on covered faces, a search twice as long from another seed found one lower by over 0.1 eV for 29 (18%), by 1.12 eV at most, and only a higher one for 25. It found one for 1 of the 2 that had none.", "In 14 random cases with no spin in the narrower cells, VASP's r²SCAN+rVV10 gave the saddles' heights over their two ends within 0.008 eV of this program's on average (1.0% of their mean size), and 0.04 eV at worst."], "outcome": "On the lowest proposed path DFT couldn't converge this step's saddle, so the barrier is only an estimate, which may be too high or too low. The top is no stationary point: DFT relaxed it with its reacting coordinates held where PET-MAD's path was highest, and with springs on any other bond within the adsorbate that was about to part. ", "top_above_the_reactants_eV": {"clean": {"rev-vdW-DF2": 0.27, "r²SCAN+rVV10": 0.27, "optB88-vdW": 0.26, "RPBE": 0.31}}, "in_rev-vdW-DF2": {"apart": {"Ru(CO)*": "Ru to 4 Ru; C to 1 Ru", "CO*": "C to 3 Ru"}, "at_the_top": {"bonds_to_the_slab_Å": {"Ru1–Ru(s)": [2.37, 2.38, 2.41], "C2–Ru(s)": [2.06, 2.1, 2.45]}, "own_bonds_Å": {"C2–O3": 1.18}, "bader_charge_e": -0.12, "bader_charges_e": {"Ru1": 0.25, "C2": 0.68, "O3": -1.05}, "work_function_eV": {"the_layer_alone": 6.91, "with_it": 6.62}, "wavenumbers_cm-1": "97 101 117 174 201 281 329 366 1756", "to_the_nearest_spectators_Å": ["Ru1–C(l) 3.01", "C2–C(l) 3.03", "Ru1–C(l) 3.10"], "structure_Å": "Ru1 0.00 0.00 1.71; C2 2.71 -1.29 1.55; O3 2.67 -1.38 2.73; Ru(s) -1.44 -0.84 0.01; Ru(s) 1.44 -0.86 -0.02; Ru(s) 0.00 1.64 0.00; Ru(s) 4.04 -0.81 0.00; Ru(s) 2.71 -3.13 -0.07; C(l) -2.61 1.48 1.83; C(l) 5.43 0.04 1.45; C(l) 0.01 -3.10 1.83"}}, "notes": ["Ru* is bonded to a spectator, which the reactant and the top weren't allowed to be. So the two sides aren't alike, and no energy or rate is taken from the products."], "doubts": ["Some of these results are doubtful; see the notes after them."], "notes_on_the_results": {"doubts": ["In rev-vdW-DF2 3 of 5 starts of Ru(CO)* didn't stay as they were. The lowest of those bonded to a spectator, or changed or pushed off one, 0.23 eV below the given state, which may be short-lived."]}, "run_times": ["a search for a fragment's layers with the learned potential PET-MAD (104 atoms): 2,716 s on 16 vCPUs (AMD EPYC).", "anneals by molecular dynamics, and relaxations with a learned potential, and not DFT (84 atoms): 67 s on one shared H100.", "relaxations with a learned potential, and not DFT (84 atoms): 2 s on one shared H100.", "rev-vdW-DF2 relaxation of a slab in our DFT code, 4 runs (84 atoms): 60 to 220 s each on 16 vCPUs (AMD EPYC, Intel Xeon).", "rev-vdW-DF2 single point on a slab in our DFT code, with a search for lower electronic states, 3 runs (84 to 87 atoms): 22 to 372 s each on 16 vCPUs (AMD EPYC).", "a search for a fragment's poses with the learned potential PET-MAD (67 atoms): 202 s on 16 vCPUs (AMD EPYC).", "a search for a step's saddles with the learned potential PET-MAD, 2 runs (67 to 87 atoms): 592 to 987 s each on 16 vCPUs (AMD EPYC, Intel Xeon).", "a search for a fragment's poses among spectators with the learned potential PET-MAD (87 atoms): 433 s on 16 vCPUs (AMD EPYC).", "rev-vdW-DF2 search for a saddle and its ends in our DFT code, with the learned potential PET-MAD choosing the steps (87 atoms): 3,398 s on 16 vCPUs (Intel Xeon).", "r²SCAN+rVV10 single point on a slab in our DFT code, with a search for lower electronic states, 2 runs (84 to 87 atoms): 137 to 553 s each on 16 vCPUs (AMD EPYC, Intel Xeon).", "optB88-vdW single point on a slab in our DFT code, with a search for lower electronic states, 2 runs (84 to 87 atoms): 42 to 91 s each on 16 vCPUs (AMD EPYC, Intel Xeon).", "RPBE single point on a slab in our DFT code, with a search for lower electronic states, 2 runs (84 to 87 atoms): 32 to 120 s each on 16 vCPUs (AMD EPYC, Intel Xeon).", "rev-vdW-DF2 force constants of an adsorbate by finite differences in our DFT code (87 atoms): 652 s on 16 vCPUs (Intel Xeon)."]}